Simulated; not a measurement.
{"formula": "Pd3Au2Sn8", "space_group": "Cmmm", "property": "orbital make-up of the electronic states", "method": {"name": "r²SCAN, with Löwdin's projections of the states", "program": "our DFT code", "known_error": "In our tests on 61 crystals, our DFT code and VASP agreed within 0.05 eV on a centre and 1 point on a share nine times in ten, but another choice of orbitals often changes a share by 10 to 60% of itself, and typically moves a centre by 0.1 eV, or by 0.3 for an early metal's d and 0.7 for a metal's p."}, "notes": ["Our DFT code projects the states on free atoms' orbitals, made orthogonal by Löwdin's method, and our own script averages over energy, so counts and shares are approximate.", "A shell's centre is the mean energy of the middle 80% of its filled states, over all its element's atoms, and its marks are the means around their 10% and 90% points. Its count includes its share of the bonds, so a formally empty shell has one too.", "Energies are from the Fermi level, and states are counted down to −12 eV, or −17 for Sn 5s and Sn 5p. A shell may have gaps between its marks, so its centre is a mean and needn't be a level. Weight in a distant band can pull a mark far out, and the centre too.", "Densities of states are of both spins, and are converged to about 5%, except beside narrow peaks and in dips. Those at the Fermi level are averaged over about 0.1 eV, so beside a steep edge they take in its tail.", "The rest of the states lies in shells that aren't named, such as most elements' outer s, or in no orbital, as between the atoms. Most metals' empty p shells aren't projected on, so their neighbours' counts and shares take in part of that weight.", "These states are calculated without spin–orbit coupling, which would split Au 5d and Sn 5p.", "The remaining notes are on the crystal's structure and ground state.", "r²SCAN puts grey tin, the reference for Sn, about 0.1 eV per atom too far below white tin, the metal (against the real difference in Mehl et al., arXiv:2010.07168). So a metal's formation energy can be about 0.1 eV too high for each Sn atom, as our fit to measured intermetallics also finds, with a wide scatter. That changes its energy above the hull only where elemental Sn is a competing phase."], "values": {"filled_shells": {"Pd 4d": {"electrons_per_atom": 9.4, "centre_eV": -3.46, "lower_mark_eV": -5.1, "upper_mark_eV": -1.9}, "Au 5d": {"electrons_per_atom": 9.6, "centre_eV": -5.24, "lower_mark_eV": -6.4, "upper_mark_eV": -3.7}, "Sn 5s": {"electrons_per_atom": 1.6, "centre_eV": -7.08, "lower_mark_eV": -10.0, "upper_mark_eV": -1.4}, "Sn 5p": {"electrons_per_atom": 2.5, "centre_eV": -3.68, "lower_mark_eV": -7.9, "upper_mark_eV": -0.6}}, "states_at_the_fermi_level_per_eV_per_atom": 0.45, "mean_states_per_eV_per_atom_in_ranges_from_the_fermi_level": {"−1.5 to 0 eV": 0.45, "−0.3 to 0 eV": 0.5, "0 to 0.3 eV": 0.43, "0 to 1.5 eV": 0.39}, "shares_at_the_fermi_level_percent": {"Sn 5p": 56, "Sn 5s": 20, "Pd 4d": 11, "Au 5d": 5, "the rest": 9}, "states_at_the_fermi_level_per_eV_per_atom_of_its_element": {"Pd 4d": 0.21, "Au 5d": 0.13, "Sn 5s": 0.15, "Sn 5p": 0.41}}, "structure": {"cell": {"a": 9.39, "b": 13.767, "c": 4.593}, "sites": [["Pd", "2a", 0, 0, 0], ["Pd", "4h", 0.2489, 0, 0.5], ["Au", "4i", 0, 0.2562, 0], ["Sn", "4j", 0, 0.1249, 0.5], ["Sn", "4j", 0, 0.3849, 0.5], ["Sn", "8p", 0.249, 0.123, 0]], "relaxed_in": "r²SCAN", "starting_structure": "a calculated one from the Alexandria database"}, "ground_state": {"method": "r²SCAN", "program": "our DFT code", "energy_above_hull_meV_per_atom": 132, "magnetic_order": "none"}, "notes_on_the_results": {"notes": ["Within 1.5 eV of the Fermi level the density of states, per eV and atom and averaged over about 0.1 eV, is highest (0.51) at −0.15 eV. Within 1.5 eV of the Fermi level it is lowest (0.30) at the upper end of that range.", "The remaining notes are on the crystal's structure and ground state.", "The crystal's relaxation began in space group P2/m with 13 atoms in the primitive cell, and ended within 0.03 Å of the higher symmetry of space group Cmmm."]}, "run_times": {"this_property": ["Our DFT code, r²SCAN single point with density of states (13 atoms, 200 k-points, 1,134-point k-mesh for the density of states): 1.8 min on 16 vCPUs (Intel Xeon)."]}}